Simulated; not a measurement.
{"formula": "TaNi4Cu", "space_group": "F-43m", "property": "plasma frequency and Fermi velocity", "method": {"name": "r²SCAN", "program": "The DFT code and BoltzTraP2 26.3.1", "known_error": "In our tests on 28 metals, its plasma frequencies missed the measured ones by 13% in the median and were mostly too high, most of all in the magnets Fe and FeSn, at 1.7 and 2.6 times the measured."}, "notes": ["BoltzTraP2 interpolated the bands from 256 irreducible k-points. The sums over the Fermi surface are at 300 K, without spin–orbit coupling. The plasma frequency is Drude's, unscreened. All electrons are taken to have one mean free path λ, which isn't calculated. Correlations that make electrons heavier are left out."], "structure": {"cell": {"a": 6.553}, "sites": [["Ta", "4a", 0, 0, 0], ["Ni", "16e", 0.6245, 0.6245, 0.6245], ["Cu", "4c", 0.25, 0.25, 0.25]], "relaxed_in": "r²SCAN", "starting_structure": "a calculated one from the Alexandria database"}, "values": {"plasma_frequency_eV": 3.12, "rms_fermi_velocity_1e5_m_per_s": 2.66, "resistivity_times_mean_free_path_1e-16_ohm_m2": 14.3}, "ground_state": {"method": "r²SCAN", "program": "dft", "energy_above_hull_meV_per_atom": 40, "magnetic_order": "none"}, "notes_on_the_results": {"notes": ["On their own k-mesh, these sums have 0.62 states per eV and atom at the Fermi level."]}, "run_times": {"this_property": ["r²SCAN single point with band energies, 5 runs (6 atoms, 9×9×9 k-mesh): from 10 s (bands at 45 k-points) to 31 s (bands at 320 k-points) on 4 vCPUs (AMD EPYC), summing to 1.7 min.", "BoltzTraP2, band interpolation and Boltzmann transport, 3 runs (6 atoms, 5 bands): from 3 s (45 irreducible k-points) to 5 s (256 irreducible k-points) on 4 vCPUs (AMD EPYC), summing to 12 s.", "Together these used 7.6 vCPU-minutes."]}}